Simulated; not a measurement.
{"step": "SiF2I2* → SiF2I* + I*", "face": "CoSi₂(110)", "about": "Part of a network of reactions for the thermal atomic layer deposition of CoSi2 on itself. The slab was cut from the crystal at rev-vdW-DF2's lattice (a = 5.349 Å), and is 7.6 Å thick, with its lowest 60% of atoms held and Co and Si outermost. In rev-vdW-DF2 its surface energy is 16% above that of the lowest face that was tried, (111), at chemical potentials midway between those of the film's equilibria with its two neighbouring solids. In rev-vdW-DF2's tests of this slab with Cl, CO and an adatom, a finer k-mesh than the energies' moved an energy of adsorption by up to 0.03 eV (1.8%), a wider cell (where the site was the same) by 0.02 eV (1.3%), and more held layers by 0.03 eV (1.8%), where the percentages are of those energies' mean size.", "method": "Plane-wave PAW DFT in our DFT code. rev-vdW-DF2 made the structures and vibrations, from starts that learned potentials proposed, and r²SCAN+rVV10, optB88-vdW and RPBE are single points on those structures. optB88-vdW is close kin to rev-vdW-DF2, so their agreement shows little, and RPBE has no dispersion, so it binds large fragments too weakly. A star marks what is adsorbed. Each fragment is alone in its cell on a clean face, where a film that grows is crowded and rough. Energies are electronic, with no zero-point energy unless they say so. The slab is Co30Si60, with its lowest 54 atoms held, in a cell of 1.21 nm² by 25 Å, with a dipole correction. Its k-mesh is 2×2 shifted for structures and 3×3 shifted for energies, which are extrapolated from a Gaussian smearing of 0.2 eV. Each energy had a search for lower electronic states. rev-vdW-DF2's also tested for a magnet, and the other methods have spin only where it found one. Wavenumbers are with the slab held still, so by the reduced mass the stretch of a bond to one of its atoms is too low, by up to about half where that atom is much the lighter. Reactants and products are each at their lowest found, and apart, from runs that aren't among those timed here. For a metal complex that any cycle doses, a whole silane, H2, O2, O3 and N2O, that is only among the forms in which it lands from the gas. Free molecules and solids were relaxed in rev-vdW-DF2 too, in cells and meshes of their own, and each method has one cutoff for them and the slab. Atoms count as bonded within 1.22 times the sum of their covalent radii plus 0.1 Å, and hollows of different stacking aren't told apart.", "search": "The learned potential PET-MAD began 18 scans and 40 guesses with the bonds half made, and refined the lowest, which it also tried at 24 other places. Another learned potential climbed from 32 copies of the lowest tops. DFT tried 3 of the lowest paths, and a lower one may exist. Moves between sites and conformers are taken to be faster than the step. One calculator jumped between all these structures, which is the likely cause of any warning on its trajectory's energy.", "known_errors": ["Against 15 barriers of small molecules on Ru, Rh, Ir and NiAl, derived from measurements (three are those of functionals that match molecular beams, one of them RPBE), the mean absolute error was 0.41 eV (46% of the mean size) in rev-vdW-DF2, 0.50 (55%) in r²SCAN+rVV10, 0.35 (39%) in optB88-vdW and 0.16 (18%) in RPBE. On average rev-vdW-DF2 put the 7 from the gas 0.56 eV (77%) too low, the 5 splittings on the surface 0.29 eV (31%) too low and the 3 recombinations 0.28 eV (22%) too high. In rev-vdW-DF2, 29 differences between them of over 0.2 eV (0.87 on average) were 58% off, and 86% had the right sign. So rev-vdW-DF2 missed our pass mark (0.2 eV and 25%, with differences under 50% off and 85% right in sign). RPBE met it. Trends between faces are barely tested. No measured case had a halogen, a precursor or a large ligand, or was on Mo or a silicide.", "A random 162 steps were searched again on PET-MAD alone, about three times as hard and from another seed. In rev-vdW-DF2 its top was over 0.1 eV lower (about 14% of a typical barrier) in 24, and that much higher in 11. Only 10 of the lower ones were converged saddles that lead to the products, and those were at most 0.5 eV lower.", "As a test of the program alone, VASP made r²SCAN+rVV10 single points on the same structures for 1099 steps of smaller fragments without spin. Its barriers differed from our DFT code's by a mean 0.004 eV (0.6% of their mean size), and by at most 0.03."], "outcome": "The top is a saddle that was converged on DFT's forces, with a negative curvature along its mode. DFT relaxations from its two sides gave the structures before and after it. Those could stop at 0.05 eV/Å, so either may be a shelf and no true minimum.", "top_above_the_reactants_eV": {"rev-vdW-DF2": 0.13, "r²SCAN+rVV10": 0.2, "optB88-vdW": 0.15, "RPBE": 0.23, "range": "0.10 eV, 56% of their mean size (0.07 eV without RPBE)"}, "top_above_the_free_molecule_eV": {"rev-vdW-DF2": -0.69, "r²SCAN+rVV10": -0.69, "optB88-vdW": -0.74, "RPBE": 0.36, "range": "1.10 eV, 177% of their mean size (0.05 eV without RPBE)", "signs": "differ, but only by RPBE's"}, "reaction_energy_eV": {"rev-vdW-DF2": -1.53, "r²SCAN+rVV10": -1.77, "optB88-vdW": -1.41, "RPBE": -1.33, "range": "0.44 eV, 29% of their mean size (0.36 eV without RPBE)", "signs": "agree"}, "rates": {"about": "By transition-state theory, at kT/h over the highest in free energy of the top and the two sides, with no tunnelling, diffusion or count of equivalent paths. Where two fragments meet, a constant is per site, and is to be multiplied by both coverages. The adsorbate's atoms vibrate harmonically on a rigid slab, with imaginary modes and those under 50 cm⁻¹ raised to that, which understates the entropy of what is loosely bound.", "°C": [200, 300, 400], "forward": {"rev-vdW-DF2_zero_point_change_to_the_top_eV": -0.01, "rev-vdW-DF2_prefactor_over_the_top_at_300_°C_per_s": "2.1e+12", "log10_rate_constant_per_s": {"rev-vdW-DF2": [11.1, 11.3, 11.5], "r²SCAN+rVV10": [10.3, 10.7, 10.9], "optB88-vdW": [10.8, 11.1, 11.3], "RPBE": [10.0, 10.4, 10.7], "range": [1.1, 0.9, 0.8], "range_without_RPBE": [0.8, 0.6, 0.6]}}, "backward": {"rev-vdW-DF2_zero_point_change_to_the_top_eV": 0.0, "rev-vdW-DF2_prefactor_over_the_top_at_300_°C_per_s": "2.5e+12", "log10_rate_constant_per_s": {"rev-vdW-DF2": [-5.3, -2.2, 0.0], "r²SCAN+rVV10": [-8.6, -4.9, -2.3], "optB88-vdW": [-4.3, -1.3, 0.7], "RPBE": [-4.2, -1.3, 0.8], "range": [4.4, 3.6, 3.1], "range_without_RPBE": [4.3, 3.6, 3.0]}}, "from_the_gas": {"about": "Of an ideal gas that is trapped at every collision, and then either leaves or takes this step, on 15 sites a nm².", "collisions_per_site_and_s_at_10_Pa": [4500.0, 4100.0, 3800.0], "log10_chance_per_collision": {"rev-vdW-DF2": [0.0, 0.0, -0.2], "r²SCAN+rVV10": [0.0, 0.0, -0.2], "optB88-vdW": [0.0, 0.0, -0.1], "RPBE": [-9.1, -8.2, -7.5], "range": [9.1, 8.2, 7.4], "range_without_RPBE": [0.0, 0.0, 0.1]}}}, "in_rev-vdW-DF2": {"apart": {"SiF2I2*": "I to 1 Co (×2)", "SiF2I*": "Si to 1 Co; I to 1 Co", "I*": "I to 1 Co and 1 Si"}, "along_the_path": {"before": {"eV_against_the_top_on_the_structures_mesh": -0.12, "parting_Si2–I4_Å": 2.47, "bonded": "I to 1 Co (×2)"}, "top": {"eV_against_the_top_on_the_structures_mesh": 0.0, "parting_Si2–I4_Å": 2.54, "bonded": "I to 1 Co (×2)"}, "after": {"eV_against_the_top_on_the_structures_mesh": -0.94, "parting_Si2–I4_Å": 3.7, "bonded": "Si to 1 Si; I to 1 Co and 1 Si; I to 1 Co"}}, "at_the_top": {"bonds_to_the_slab_Å": {"I4–Co(s)": [2.63], "I5–Co(s)": [2.63]}, "own_bonds_Å": {"F1–Si2": 1.61, "Si2–F3": 1.6, "Si2–I4": 2.54, "Si2–I5": 2.53}, "bader_charge_e": 0.01, "bader_charges_e": {"F1": -0.85, "Si2": 2.23, "F3": -0.86, "I4": -0.26, "I5": -0.26}, "work_function_eV": {"clean": 5.09, "with_it": 4.95}, "d_band_centre_of_the_bonded_atoms_when_clean_eV": -1.17, "largest_move_of_a_slab_atom_Å": 0.13, "wavenumbers_cm-1": "74i 26 35 37 66 75 89 109 116 166 175 344 376 807 863", "structure_Å": "F1 0.00 0.00 4.86; Si2 -0.17 -0.07 3.26; F3 -1.65 -0.66 3.12; I4 0.35 2.35 2.73; I5 1.84 -1.53 2.73; Co(s) 0.53 2.23 0.11; Co(s) 1.79 -1.33 0.10"}}, "notes": ["SiF2I2* is taken as it lands from the gas, with no full bond from its Si to the slab. A form with one may be much lower, and may be the one in which it lands on another face.", "In RPBE the reactant lies above the free molecule at this structure, so that method's rates here mean little."], "run_times": ["a search for a fragment's poses with the learned potential PET-MAD (95 atoms): 1,267 s on 16 vCPUs (Intel Xeon).", "a search for a step's saddles with the learned potential PET-MAD (95 atoms): 1,642 s on 16 vCPUs (AMD EPYC).", "rev-vdW-DF2 search for a saddle and its ends in our DFT code, with the learned potential PET-MAD choosing the steps, 2 runs (95 atoms): 1,126 to 1,499 s each on 16 vCPUs (Intel Xeon).", "rev-vdW-DF2 relaxation of a slab in our DFT code (90 atoms): 25 s on 16 vCPUs (AMD EPYC).", "rev-vdW-DF2 single point on a slab in our DFT code, with a search for lower electronic states, 3 runs (90 to 95 atoms): 59 to 470 s each on 16 vCPUs (AMD EPYC, Intel Xeon).", "r²SCAN+rVV10 single point on a slab in our DFT code, with a search for lower electronic states, 2 runs (90 to 95 atoms): 132 to 145 s each on 16 vCPUs (AMD EPYC).", "optB88-vdW single point on a slab in our DFT code, with a search for lower electronic states, 2 runs (90 to 95 atoms): 145 to 154 s each on 16 vCPUs (Intel Xeon).", "RPBE single point on a slab in our DFT code, with a search for lower electronic states, 2 runs (90 to 95 atoms): 38 to 43 s each on 16 vCPUs (AMD EPYC).", "searches for saddles and their ends with a learned potential, and not DFT (95 atoms): 8 s on one shared H100.", "rev-vdW-DF2 force constants of an adsorbate by finite differences in our DFT code (95 atoms): 465 s on 16 vCPUs (Intel Xeon)."]}